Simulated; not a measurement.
{"series": "Ions by the loss of NMe2 from HfI(NMe2)ₙ, in the gas", "what_changes": "the number of NMe2 ligands, n", "about": "These values are gathered from the members' own records, and the series may have further members that aren't given here. A pair of members is compared in the methods that have both. The methods disagree on it if two put it in opposite orders, each by more than any stated margin, and it's otherwise too close to tell if one is within that margin. Signs are counted likewise. A percentage is null where the mean size is within the margin. Agreement between methods doesn't show that they're right.", "quantities": [{"quantity": "the threshold at 0 K of dissociative attachment, with the electron on what is lost, in eV", "methods_and_checks": ["A threshold is the least energy that an electron has to bring for the parts at rest, with no barrier or resonance calculated, and a negative one means that the step gives out energy. Single points in PySCF, in a triple-zeta basis with diffuse functions (quadruple zeta for CCSD(T)), on ωB97X-D3(BJ) structures, with a shared spin–orbit shift and, unless the value is vertical, zero-point energy. A member may never have been made. Each ion has the lowest form that any start reached. Other isomers weren't searched for, and may lie lower. Thresholds of attachment aren't checked against measurements."], "members": [{"member": "e⁻ + HfI(NMe2) → HfI + NMe2⁻", "note": "In the reference determinant of B2GP-PLYP-D3(BJ), HfI is a mixture of spins (⟨S²⟩ is 1.01, against 0.75 for a pure doublet), which makes B2GP-PLYP-D3(BJ) less sure.", "ωB97M-V": 3.64, "PBE0-D3(BJ)": 3.74, "r²SCAN-D4": 3.74, "B2GP-PLYP-D3(BJ)": 3.85, "CCSD(T)": 3.74}, {"member": "e⁻ + HfI(NMe2)2 → HfI(NMe2) + NMe2⁻", "ωB97M-V": 3.43, "PBE0-D3(BJ)": 3.58, "r²SCAN-D4": 3.62, "B2GP-PLYP-D3(BJ)": 3.54}, {"member": "e⁻ + HfI(NMe2)3 → HfI(NMe2)2 + NMe2⁻", "ωB97M-V": 3.83, "PBE0-D3(BJ)": 3.73, "r²SCAN-D4": 3.63, "B2GP-PLYP-D3(BJ)": 3.93}], "agreement": {"margin": 0.05, "all methods": {"on_each_member's_sign": {"agree": 3, "disagree": 0}, "on_each_pair's_order": {"agree": 1, "disagree": 1, "too_close_to_tell": 1}}, "PBE0-D3(BJ) against ωB97M-V": {"on_each_member's_sign": {"agree": 3, "disagree": 0}, "on_each_pair's_order": {"agree": 2, "disagree": 0, "too_close_to_tell": 1}, "mean_difference": 0.05, "mean_absolute_difference_as_percent_of_the_mean_size": 3.2, "mean_absolute_difference_in_changes_between_members_as_percent_of_their_mean_size": 62.5}, "r²SCAN-D4 against ωB97M-V": {"on_each_member's_sign": {"agree": 3, "disagree": 0}, "on_each_pair's_order": {"agree": 1, "disagree": 1, "too_close_to_tell": 1}, "mean_difference": 0.03, "mean_absolute_difference_as_percent_of_the_mean_size": 4.5, "mean_absolute_difference_in_changes_between_members_as_percent_of_their_mean_size": 97.5}, "B2GP-PLYP-D3(BJ) against ωB97M-V": {"on_each_member's_sign": {"agree": 3, "disagree": 0}, "on_each_pair's_order": {"agree": 3, "disagree": 0}, "mean_difference": 0.14, "mean_absolute_difference_as_percent_of_the_mean_size": 3.9, "mean_absolute_difference_in_changes_between_members_as_percent_of_their_mean_size": 27.5}}}, {"quantity": "the threshold at 0 K of dissociative ionisation, in eV", "methods_and_checks": ["A threshold is the least energy that an electron has to bring for the parts at rest, with no barrier or resonance calculated, and a negative one means that the step gives out energy. Single points in PySCF, in a triple-zeta basis with diffuse functions (quadruple zeta for CCSD(T)), on ωB97X-D3(BJ) structures, with a shared spin–orbit shift and, unless the value is vertical, zero-point energy. A member may never have been made. Each ion has the lowest form that any start reached. Other isomers weren't searched for, and may lie lower. The check that follows covers only the members that are marked as within it. On 16 measured thresholds of dissociative ionisation (of halomethanes, three hydrides and three carbonyls), ωB97M-V is off by a mean of 0.25 eV (2.1%), which passes the limit of 3% that was set beforehand, as do its trends."], "members": [{"member": "e⁻ + HfI(NMe2) → HfI⁺ + NMe2 + 2 e⁻", "note": "In ωB97M-V, HfI⁺ is a mixture of spins (⟨S²⟩ is 0.43, against 0.00 for a pure singlet), and no energy is corrected for that.", "ωB97M-V": 10.95, "PBE0-D3(BJ)": 10.86, "r²SCAN-D4": 10.79, "B2GP-PLYP-D3(BJ)": 11.07, "CCSD(T)": 11.13}, {"member": "e⁻ + HfI(NMe2)2 → HfI(NMe2)⁺ + NMe2 + 2 e⁻", "ωB97M-V": 10.47, "PBE0-D3(BJ)": 10.3, "r²SCAN-D4": 10.3, "B2GP-PLYP-D3(BJ)": 10.37}, {"member": "e⁻ + HfI(NMe2)3 → HfI(NMe2)2⁺ + NMe2 + 2 e⁻", "ωB97M-V": 10.24, "PBE0-D3(BJ)": 10.04, "r²SCAN-D4": 9.97, "B2GP-PLYP-D3(BJ)": 10.22}], "agreement": {"margin": 0.05, "all methods": {"on_each_member's_sign": {"agree": 3, "disagree": 0}, "on_each_pair's_order": {"agree": 3, "disagree": 0}}, "PBE0-D3(BJ) against ωB97M-V": {"on_each_member's_sign": {"agree": 3, "disagree": 0}, "on_each_pair's_order": {"agree": 3, "disagree": 0}, "mean_difference": -0.153, "mean_absolute_difference_as_percent_of_the_mean_size": 1.5, "mean_absolute_difference_in_changes_between_members_as_percent_of_their_mean_size": 15.5}, "r²SCAN-D4 against ωB97M-V": {"on_each_member's_sign": {"agree": 3, "disagree": 0}, "on_each_pair's_order": {"agree": 3, "disagree": 0}, "mean_difference": -0.2, "mean_absolute_difference_as_percent_of_the_mean_size": 1.9, "mean_absolute_difference_in_changes_between_members_as_percent_of_their_mean_size": 15.5}, "B2GP-PLYP-D3(BJ) against ωB97M-V": {"on_each_member's_sign": {"agree": 3, "disagree": 0}, "on_each_pair's_order": {"agree": 3, "disagree": 0}, "mean_difference": 0.0, "mean_absolute_difference_as_percent_of_the_mean_size": 0.8, "mean_absolute_difference_in_changes_between_members_as_percent_of_their_mean_size": 31.0}}}, {"quantity": "the threshold at 0 K of dissociative attachment, with the electron on what remains, in eV", "methods_and_checks": ["A threshold is the least energy that an electron has to bring for the parts at rest, with no barrier or resonance calculated, and a negative one means that the step gives out energy. Single points in PySCF, in a triple-zeta basis with diffuse functions (quadruple zeta for CCSD(T)), on ωB97X-D3(BJ) structures, with a shared spin–orbit shift and, unless the value is vertical, zero-point energy. A member may never have been made. Each ion has the lowest form that any start reached. Other isomers weren't searched for, and may lie lower. Thresholds of attachment aren't checked against measurements."], "members": [{"member": "e⁻ + HfI(NMe2) → HfI⁻ + NMe2", "ωB97M-V": 3.3, "PBE0-D3(BJ)": 3.21, "r²SCAN-D4": 3.14, "B2GP-PLYP-D3(BJ)": 3.5, "CCSD(T)": 3.43}, {"member": "e⁻ + HfI(NMe2)2 → HfI(NMe2)⁻ + NMe2", "ωB97M-V": 3.13, "PBE0-D3(BJ)": 3.21, "r²SCAN-D4": 3.26, "B2GP-PLYP-D3(BJ)": 3.26}, {"member": "e⁻ + HfI(NMe2)3 → HfI(NMe2)2⁻ + NMe2", "ωB97M-V": 3.77, "PBE0-D3(BJ)": 3.71, "r²SCAN-D4": 3.67, "B2GP-PLYP-D3(BJ)": 3.85}], "agreement": {"margin": 0.05, "all methods": {"on_each_member's_sign": {"agree": 3, "disagree": 0}, "on_each_pair's_order": {"agree": 2, "disagree": 1}}, "PBE0-D3(BJ) against ωB97M-V": {"on_each_member's_sign": {"agree": 3, "disagree": 0}, "on_each_pair's_order": {"agree": 2, "disagree": 0, "too_close_to_tell": 1}, "mean_difference": -0.0233, "mean_absolute_difference_as_percent_of_the_mean_size": 2.3, "mean_absolute_difference_in_changes_between_members_as_percent_of_their_mean_size": 26.6}, "r²SCAN-D4 against ωB97M-V": {"on_each_member's_sign": {"agree": 3, "disagree": 0}, "on_each_pair's_order": {"agree": 2, "disagree": 1}, "mean_difference": -0.0433, "mean_absolute_difference_as_percent_of_the_mean_size": 3.8, "mean_absolute_difference_in_changes_between_members_as_percent_of_their_mean_size": 45.3}, "B2GP-PLYP-D3(BJ) against ωB97M-V": {"on_each_member's_sign": {"agree": 3, "disagree": 0}, "on_each_pair's_order": {"agree": 3, "disagree": 0}, "mean_difference": 0.137, "mean_absolute_difference_as_percent_of_the_mean_size": 4.0, "mean_absolute_difference_in_changes_between_members_as_percent_of_their_mean_size": 18.8}}}]}